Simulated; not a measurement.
{"formula": "GaBi", "space_group": "Cmcm", "property": "optical response and colour of a metal", "method": {"name": "r²SCAN+rVV10", "program": "dft", "known_error": "In our tests on 21 metals, its reflectance near 633 nm missed the measured one by 4 percentage points in the median, but by 19 to 28 in copper, TiN and AuAl₂, and in an earlier test by 38 in VN."}, "notes": ["The spectrum is that of independent particles, without local fields or spin–orbit coupling. The free electrons' damping isn't calculated, but taken as 0.1 eV. The transitions between bands are smeared by 0.1 eV, and their lifetimes, which would smooth peaks and dips, are left out.", "A reflectance is a flat surface's at normal incidence, and the colour is that of its mirror reflection in daylight. They and ε are means over polarisations. The film is free-standing and has that mean ε, and the sunlight is AM1.5G. The sphere is far smaller than the wavelength, and a value for a range is a mean over photon energy.", "The lowest plasmon is taken as the first energy at which ε₁ rises through zero with an ε₂ under 2, or under 5 if that zero is sharp. The strongest peak of energy loss can lie far higher. Over 8 eV ε₁ often grazes zero, so the plasmon can be many eV wide, and another zero could have counted. Its energy hasn't been tested against measurement."], "caution": "The crystal's structure or ground state is in some doubt; see the notes after the results.", "values": {"unscreened_plasma_energy_of_free_electrons_eV": 9.54, "least_unscreened_plasma_energy_over_polarisations_eV": 8.67, "polarisation_of_plasmon_and_onset": "along a", "lowest_plasmon_eV": 14.0, "interband_onset_eV": null, "reflectance_percent": {"450 nm": 84, "550 nm": 86, "633 nm": 87, "650 nm": 87}, "permittivity_at_633_nm": {"ε1": -36, "ε2": 19}, "interband_ε2": {"0.5 eV": 86, "0.75 eV": 59, "1 eV": 38, "1.25 eV": 35, "1.5 eV": 32, "2 eV": 16, "3 eV": 7.7, "5 eV": 3.1}, "plasmonic_quality_−ε1/ε2_at_633_nm": 1.9, "colour_CIELAB": {"L*": 94, "a*": 0, "b*": 1, "C*": 1}, "sunlight_absorbed_by_an_opaque_piece_percent": 13, "daylight_through_a_10_nm_film_percent": 16, "width_of_hyperbolic_range_eV": 0.0, "absorption_of_a_small_sphere_in_water_um2_per_um3": {"400 to 700 nm": 5.6, "700 to 1350 nm": 1.3}, "mean_interband_ε2_from_800_to_2500_nm": 45}, "structure": {"cell": {"a": 3.183, "b": 16.767, "c": 3.86}, "sites": [["Ga", "4c", 0, 0.2164, 0.25], ["Bi", "4c", 0, 0.9226, 0.25]], "relaxed_in": "r²SCAN+rVV10", "starting_structure": "a calculated one from the Alexandria database"}, "ground_state": {"method": "r²SCAN+rVV10", "program": "dft", "energy_above_hull_meV_per_atom": 135, "magnetic_order": "none"}, "notes_on_the_results": {"notes": ["The free electrons' plasma energy is 9.54 eV (10.2 along a, 8.7 along b and 9.7 along c). The plasmon is given for light polarised along a, where the crystal conducts best. With the transitions between bands, the lowest plasmon lies at 14.00 eV, where that polarisation's ε₁ rises through zero and ε₂, with the free electrons' part, is 0.34.", "For light polarised along a, the ε₂ of the transitions between bands is already over 1 at 0.3 eV, the lowest energy that is looked at, so no onset is given. A clear window, in which it stays under 1 just above the plasmon, is looked for only where the plasmon lies under 5 eV.", "At 633 nm, by axis, ε is −37 + 12i along a, −30 + 27i along b and −41 + 16i along c. Depending on the polarisation, it reflects 90% along a, 80% along b and 90% along c, a contrast of 10 points.", "The absorption of a small sphere of it in water has no strong, clear peak between 0.5 and 5 eV, but rises to 131 μm² per μm³ by 5 eV. The sphere's plasmon needs ε₁ near −3.5 and a small ε₂.", "The remaining notes are on the crystal's structure and ground state.", "The crystal's relaxation began in space group P2_1/m with 4 atoms in the primitive cell, and ended within 0.03 Å of the higher symmetry of space group Cmcm.", "Started from a learned potential's guess instead, DFT relaxes the crystal into another form, with space group Cmcm and 26.03 Å³ per atom, which is 9 meV per atom lower.", "Another structure of this formula, one from the Materials Project in space group F-43m, lies 131 meV per atom below the crystal."]}, "run_times": {"this_property": ["r²SCAN+rVV10 single point with independent-particle optics (4 atoms, 616 k-points, 308-point k-mesh for the optics, 61 bands, k·p interpolation between the k-points): 54 s on 4 vCPUs (Intel Xeon)."]}}